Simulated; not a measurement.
{"title": "First ligand exchange, on α-cristobalite SiO₂(101) with 4.9 single silanols per nm²: VCl₄ binds at O–H and loses Cl as HCl", "sort": "first ligand exchange", "process": "Steps of this sort occur in a precursor's half-cycle of atomic layer deposition. These molecules and this surface are one of many combinations that were calculated for comparison, and need not be a working process.", "equation": "O–H* + VCl₄ → O–VCl₃* + HCl", "notation": "A star marks what is bound to the surface.", "surface": "α-cristobalite SiO₂(101) with 4.9 single silanols per nm²", "molecules": ["VCl₄, vanadium tetrachloride", "HCl, hydrogen chloride"], "series": [{"series": "on several surfaces: VCl₄ binds at X–H and loses Cl as HCl", "what_changes": "the surface", "here": "α-cristobalite SiO₂(101) with 4.9 single silanols per nm²"}, {"series": "on α-cristobalite SiO₂(101) with 4.9 single silanols per nm²: MCl₄ binds at O–H and loses Cl as HCl", "what_changes": "the central atom M", "here": "V"}, {"series": "on α-cristobalite SiO₂(101) with 4.9 single silanols per nm²: VL₄ binds at O–H and loses L as HL", "what_changes": "the ligand L", "here": "Cl"}, {"series": "on α-cristobalite SiO₂(101) with 4.9 single silanols per nm²: a precursor of V binds at O–H and loses Cl as HCl", "what_changes": "the rest of the precursor", "here": "VCl₄"}], "method": {"slab": "The slab was cut from the bulk crystal, with two sheets of tetrahedra. Its lowest layers are held at the bulk's places, and their cut bonds are capped with H. Its top was annealed with the learned potential PET-MAD-S 1.6, and r²SCAN+rVV10 then chose among several forms. The cell has r²SCAN+rVV10's own lattice constants. For this record DFT relaxed all but the 40 held atoms of the slab's 112 (Si₃₂H₁₆O₆₄), in a periodic cell of 12.86 by 12.86 Å at 99° (1.63 nm²) that is 25 Å high.", "dft": "Plane-wave PAW DFT in our DFT code, with a cutoff of 540 eV (around which the plane waves fade out), the Γ point alone, Gaussian smearing of 0.01 eV and a dipole correction. Each gas is one molecule in a box, at the same cutoff. Structures were converged on r²SCAN+rVV10's own forces, to 0.03 eV/Å unless a doubt says otherwise, by our optimiser, in which a learned potential only chooses the next point. Each energy is then a single point with a search for lower electronic states, magnetic ones included. The values in HSE06-D3(BJ), rev-vdW-DF2 and RPBE are such single points on r²SCAN+rVV10's structures, and not those methods' own minima or saddles. RPBE has no dispersion term, so can put a state that dispersion binds, as it does a large adsorbed molecule, far too high. The values on a finer k-mesh are single points on the same structures. VASP 6.6.1 repeated r²SCAN+rVV10's single points, with its own PAW datasets and a cutoff of 600 eV.", "search": "Paths were searched with the potential PET-MAD (PET-MAD-S 1.6, learned from r²SCAN without spin), with D3(BJ) added. From 16 choices of reacting atoms it relaxed 207 poses with the bonds half made, tried to climb from 32 of them to saddles, and drove the bonds from 20 other starts, and found 48 paths, repeats included. The choices were of these sorts: at an OH bonded to one Si, with that group's own hydrogen; at an OH bonded to one Si, with the proton of a neighbour, an OH bonded to one Si; at an OH bonded to one Si, with that group's own hydrogen, from a start that also touches an OH bonded to one Si. A second learned potential made 159 further searches for saddles and relaxed 200 poses of the adsorbed gas. The path that is given began as the second potential's proposal. 10 of the lowest paths were then tried in DFT. The record gives one that runs downhill from the gas if there is one, and otherwise the lowest, preferring those without side reactions. Each saddle has a negative curvature in DFT, and was followed down on both sides. A lower path, or another reaction altogether, may exist. Any barrier between the gas and the path's start wasn't searched for in DFT.", "clusters": "A value “on a cluster” is the slab's in HSE06-D3(BJ), plus the named method's less HSE06-D3(BJ)'s on H4Cl4OSiV, which is cut from each structure around the reacting atoms, with H on its 3 cut bonds. A gas is its own cluster. Those runs are our DFT code's, all-electron and scalar-relativistic, with the functionals in x2c-TZVPPall with added diffuse functions, and with no counterpoise correction. CCSD(T) is on restricted Hartree–Fock orbitals, with a frozen core and frozen natural orbitals, in x2c-TZVPPall, and MP2 adds the step to x2c-QZVPPall with diffuse functions, without extrapolating. Whatever the cluster leaves out, such as most of a molecule's binding by dispersion, stays the hybrid's. As a test of the cut, the change from r²SCAN+rVV10 to HSE06-D3(BJ) in the barrier differs by 0.02 eV between cluster and slab, or 3% of that value.", "zero_point_terms": "They are harmonic, from the vibrations of 8 atoms at and around the reacting bonds, with all the others held. Each is for r²SCAN+rVV10's own states, and needn't suit a method whose value is between others.", "warnings": "The optimiser's points go through the program's interface for dynamics, which can warn of a trajectory's energy whenever the search jumps to an unrelated structure. A real change of electronic state at a given structure shows against its single point, and is then listed as a doubt."}, "known_errors": ["This sort of step missed our check against measurements. Against 4 measured apparent activation energies, of silanes with silica's OH and of water with Al–CH₃, with zero-point terms added, r²SCAN+rVV10 was off by 0.27 eV on average (31% of their mean size), and too low in 2. On the same structures the error was 0.26 eV (30%) in HSE06-D3(BJ), 0.28 eV (33%) in rev-vdW-DF2, 0.48 eV (56%) in RPBE. Of 5 differences over 0.3 eV between those cases, r²SCAN+rVV10 had the right sign in 3, and was off by 0.45 eV (55%) on average. One reference was measured in supercritical CO₂, and one is our slope through two measured rates. No barrier of a metal precursor, or on a nitride, was checked. As a rough test of energies, one molecule's ligand exchanges in r²SCAN+rVV10 released this share of a whole cycle's measured heat, which includes the film's condensation: 72% for Al₂O₃.", "In 97 random steps of this kind, searched with one potential, a second search with twice the tries found a path more than 0.1 eV lower, or one with no barrier, in 16, where barriers averaged 0.9 eV. Three slower ones hadn't ended, and neither search can find a mechanism that wasn't among its routes.", "On our structures, mostly of non-metals, VASP's single points repeated 133 of r²SCAN+rVV10's barriers to 0.008 eV on average (1% of their mean size), and 159 reaction energies to 0.012 eV (1%). A finer k-mesh moved such values by under 0.01 eV on average (under 1%), and by 0.17 eV at most.", "Energies are electronic ones, extrapolated to no smearing, with no zero-point, thermal or entropy terms and no spin–orbit coupling. They hold for this slab and coverage, and the slab's size wasn't varied for this case."], "reacting_bonds": {"site_and_mechanism": "at an OH bonded to one Si, with that group's own hydrogen", "bonds_to_form": ["H109–Cl115", "V113–O105"], "bonds_to_break": ["O105–H109"], "bonds_free_to_break_or_stay": ["V113–Cl115"]}, "outcome": "One saddle was found on the path.", "values": [{"quantity": "barrier", "definition": "The energy of the saddle less that of the adsorbed complex. The path itself starts 0.21 eV above the latter, and no barrier between those two was calculated.", "eV": {"r²SCAN+rVV10": 0.63, "CCSD(T) on a cluster": 0.73, "HSE06-D3(BJ)": 0.62, "rev-vdW-DF2": 0.6, "RPBE": 0.7, "ωB97M-V on a cluster": 0.73, "r²SCAN+rVV10 on a finer k-mesh": 0.63, "r²SCAN+rVV10 in VASP": 0.63}, "agreement": "The slab's 3 methods with dispersion span 0.03 eV, or 5% of r²SCAN+rVV10's value.", "zero_point_term_to_add_eV": {"r²SCAN+rVV10": -0.11}}, {"quantity": "saddle's energy from the gas", "definition": "The energy of the saddle less that of the reactants apart. It's negative where the saddle lies below the gas's level.", "eV": {"r²SCAN+rVV10": -0.02, "CCSD(T) on a cluster": null, "HSE06-D3(BJ)": -0.1, "rev-vdW-DF2": 0.09, "RPBE": 0.94, "ωB97M-V on a cluster": -0.02, "r²SCAN+rVV10 on a finer k-mesh": -0.02, "r²SCAN+rVV10 in VASP": -0.06}, "agreement": "The slab's 3 methods with dispersion disagree on the sign, and span 0.19 eV.", "zero_point_term_to_add_eV": {"r²SCAN+rVV10": -0.07}}, {"quantity": "reverse barrier", "definition": "The energy of the saddle less that of the path's end.", "eV": {"r²SCAN+rVV10": 0.32, "CCSD(T) on a cluster": 0.49, "HSE06-D3(BJ)": 0.38, "rev-vdW-DF2": 0.34, "RPBE": 0.37, "ωB97M-V on a cluster": 0.46, "r²SCAN+rVV10 on a finer k-mesh": 0.32, "r²SCAN+rVV10 in VASP": 0.33}, "agreement": "The slab's 3 methods with dispersion span 0.06 eV, or 19% of r²SCAN+rVV10's value.", "zero_point_term_to_add_eV": {"r²SCAN+rVV10": -0.01}}, {"quantity": "largest rise", "definition": "Each method's own largest rise from one state to a later one, between the reactants and the products, among the states that it calculated. In r²SCAN+rVV10 it's from the adsorbed complex to the products apart.", "eV": {"r²SCAN+rVV10": 0.65, "CCSD(T) on a cluster": 0.73, "HSE06-D3(BJ)": 0.62, "rev-vdW-DF2": 0.6, "RPBE": 0.94, "ωB97M-V on a cluster": 0.73, "r²SCAN+rVV10 on a finer k-mesh": 0.65, "r²SCAN+rVV10 in VASP": 0.64}, "agreement": "The slab's 3 methods with dispersion span 0.05 eV, or 8% of r²SCAN+rVV10's value.", "zero_point_term_to_add_eV": {"r²SCAN+rVV10": -0.16}}, {"quantity": "adsorption energy", "definition": "The energy of the adsorbed complex less that of the reactants apart. It's negative where the gas binds, before it reacts. Only places near the reacting sites were searched.", "eV": {"r²SCAN+rVV10": -0.65, "CCSD(T) on a cluster": null, "HSE06-D3(BJ)": -0.72, "rev-vdW-DF2": -0.51, "RPBE": 0.24, "ωB97M-V on a cluster": -0.75, "r²SCAN+rVV10 on a finer k-mesh": -0.65, "r²SCAN+rVV10 in VASP": -0.69}, "agreement": "The slab's 3 methods with dispersion agree on the sign, and span 0.21 eV, or 32% of r²SCAN+rVV10's value. RPBE, without dispersion, has the opposite sign to r²SCAN+rVV10.", "zero_point_term_to_add_eV": {"r²SCAN+rVV10": 0.04}}, {"quantity": "reaction energy", "definition": "The energy of the products apart less that of the reactants apart. It's negative where the step releases energy. The surface after was relaxed from this path's end, and may not be in its lowest form.", "eV": {"r²SCAN+rVV10": -0.01, "CCSD(T) on a cluster": null, "HSE06-D3(BJ)": -0.17, "rev-vdW-DF2": 0.05, "RPBE": 0.32, "ωB97M-V on a cluster": -0.22, "r²SCAN+rVV10 on a finer k-mesh": -0.01, "r²SCAN+rVV10 in VASP": -0.04}, "agreement": "The slab's 3 methods with dispersion disagree on the sign, and span 0.22 eV.", "zero_point_term_to_add_eV": {"r²SCAN+rVV10": -0.12}}, {"quantity": "reaction energy to the lowest product found", "definition": "The same equation's energy, to the lowest product of a separate search over sites and conformers, which a learned potential proposed and DFT relaxed. No path to that product was calculated. This case's series take this value. Its route or site, before it relaxed: at an OH bonded to one Si, with the proton of a neighbour, an OH bonded to one Si. In it O98 is bonded to Si74 and V113; H102 is bonded to O105; O105 is bonded to H102, Si81 and V113; V113 is bonded to O98, Cl116, Cl114, Cl117 and O105. It's the lower of the two in r²SCAN+rVV10, but in RPBE the product of the plain reaction energy lies lower.", "eV": {"r²SCAN+rVV10": -0.23, "HSE06-D3(BJ)": -0.33, "rev-vdW-DF2": -0.1, "RPBE": 0.5, "r²SCAN+rVV10 on a finer k-mesh": -0.23, "r²SCAN+rVV10 in VASP": -0.27}, "agreement": "The slab's 3 methods with dispersion agree on the sign, and span 0.23 eV, or 100% of r²SCAN+rVV10's value. RPBE, without dispersion, has the opposite sign to r²SCAN+rVV10."}, {"quantity": "reaction energy before anything leaves", "definition": "The energy of the path's end less that of the reactants apart.", "eV": {"r²SCAN+rVV10": -0.34, "CCSD(T) on a cluster": null, "HSE06-D3(BJ)": -0.48, "rev-vdW-DF2": -0.25, "RPBE": 0.57, "ωB97M-V on a cluster": -0.48, "r²SCAN+rVV10 on a finer k-mesh": -0.34, "r²SCAN+rVV10 in VASP": -0.39}, "agreement": "The slab's 3 methods with dispersion agree on the sign, and span 0.23 eV, or 68% of r²SCAN+rVV10's value. RPBE, without dispersion, has the opposite sign to r²SCAN+rVV10.", "zero_point_term_to_add_eV": {"r²SCAN+rVV10": -0.06}}, {"quantity": "desorption energy of what leaves", "definition": "The energy of the products apart less that of the path's end. It includes the surface's relaxation afterwards, and no barrier to it was searched for.", "eV": {"r²SCAN+rVV10": 0.33, "CCSD(T) on a cluster": 0.29, "HSE06-D3(BJ)": 0.31, "rev-vdW-DF2": 0.3, "RPBE": -0.24, "ωB97M-V on a cluster": 0.26, "r²SCAN+rVV10 on a finer k-mesh": 0.33, "r²SCAN+rVV10 in VASP": 0.34}, "agreement": "The slab's 3 methods with dispersion agree on the sign, and span 0.03 eV, or 9% of r²SCAN+rVV10's value. RPBE, without dispersion, has the opposite sign to r²SCAN+rVV10.", "zero_point_term_to_add_eV": {"r²SCAN+rVV10": -0.06}}], "rate_constants": {"about": "log₁₀ of rates in s⁻¹ over one saddle at one site, by harmonic transition-state theory. Each takes its method's energies, and r²SCAN+rVV10's quantum vibrations of the atoms that the zero-point terms cover, with those under 50 cm⁻¹ raised to that. The spread is that of the methods with dispersion. It isn't the whole error, since tunnelling, other paths, anharmonic motion and the other atoms' entropy are left out. None is given where a barrier is too low for the theory, or from a molecule that the method binds by under 3kT. They haven't been checked against measurements, and aren't rates of growth or etching.", "tables": [{"of": "From the gas over the saddle. It's for a free site and an ideal gas at 1 Torr, and holds while adsorbed molecules mostly desorb again. None is given where they would mostly fill the site.", "rates": [{"celsius": 100, "log10_per_second": {"r²SCAN+rVV10": 0.6, "HSE06-D3(BJ)": 1.7, "rev-vdW-DF2": -0.9, "RPBE": -12.3, "ωB97M-V on a cluster": 0.6}, "spread_in_decades": 2.6}, {"celsius": 200, "log10_per_second": {"r²SCAN+rVV10": 0.4, "HSE06-D3(BJ)": 1.3, "rev-vdW-DF2": -0.7, "RPBE": -9.8, "ωB97M-V on a cluster": 0.4}, "spread_in_decades": 2.0}, {"celsius": 300, "log10_per_second": {"r²SCAN+rVV10": 0.4, "HSE06-D3(BJ)": 1.1, "rev-vdW-DF2": -0.6, "RPBE": -8.1, "ωB97M-V on a cluster": 0.4}, "spread_in_decades": 1.7}, {"celsius": 400, "log10_per_second": {"r²SCAN+rVV10": 0.3, "HSE06-D3(BJ)": 0.9, "rev-vdW-DF2": -0.5, "RPBE": -6.8, "ωB97M-V on a cluster": 0.3}, "spread_in_decades": 1.4}]}, {"of": "From the adsorbed complex over the saddle. The molecule can desorb instead, so this doesn't rank gases by how readily they react.", "rates": [{"celsius": 100, "log10_per_second": {"r²SCAN+rVV10": 5.3, "CCSD(T) on a cluster": null, "HSE06-D3(BJ)": 5.4, "rev-vdW-DF2": 5.7, "RPBE": null, "ωB97M-V on a cluster": 3.9}}, {"celsius": 200, "log10_per_second": {"r²SCAN+rVV10": 6.8, "CCSD(T) on a cluster": null, "HSE06-D3(BJ)": 6.9, "rev-vdW-DF2": 7.1, "RPBE": null, "ωB97M-V on a cluster": 5.7}}, {"celsius": 300, "log10_per_second": {"r²SCAN+rVV10": 7.8, "CCSD(T) on a cluster": null, "HSE06-D3(BJ)": 7.8, "rev-vdW-DF2": 8.1, "RPBE": null, "ωB97M-V on a cluster": 6.9}}, {"celsius": 400, "log10_per_second": {"r²SCAN+rVV10": 8.4, "CCSD(T) on a cluster": null, "HSE06-D3(BJ)": 8.5, "rev-vdW-DF2": 8.7, "RPBE": null, "ωB97M-V on a cluster": 7.7}}]}, {"of": "Backwards from the path's end over the saddle. The molecule can desorb instead, so this doesn't rank gases by how readily they react.", "rates": [{"celsius": 100, "log10_per_second": {"r²SCAN+rVV10": 7.8, "CCSD(T) on a cluster": 5.6, "HSE06-D3(BJ)": 7.0, "rev-vdW-DF2": 7.6, "RPBE": null, "ωB97M-V on a cluster": 5.9}, "spread_in_decades": 2.2}, {"celsius": 200, "log10_per_second": {"r²SCAN+rVV10": 8.7, "CCSD(T) on a cluster": 6.9, "HSE06-D3(BJ)": 8.0, "rev-vdW-DF2": 8.5, "RPBE": null, "ωB97M-V on a cluster": 7.2}, "spread_in_decades": 1.8}, {"celsius": 300, "log10_per_second": {"r²SCAN+rVV10": 9.2, "CCSD(T) on a cluster": 7.8, "HSE06-D3(BJ)": 8.7, "rev-vdW-DF2": 9.1, "RPBE": null, "ωB97M-V on a cluster": 8.0}, "spread_in_decades": 1.4}, {"celsius": 400, "log10_per_second": {"r²SCAN+rVV10": 9.6, "CCSD(T) on a cluster": 8.4, "HSE06-D3(BJ)": 9.2, "rev-vdW-DF2": 9.5, "RPBE": null, "ωB97M-V on a cluster": 8.6}, "spread_in_decades": 1.2}]}]}, "notes": ["CCSD(T) on a cluster gave no energy for the arriving gas. Its T₁ diagnostic of 0.036 is too large for one reference to be trusted."], "states": {"about": "All of these are r²SCAN+rVV10's, unless a key names another method. An atom's number is its place in the cell, and a bonded neighbour is any atom within about 1.3 times the sum of the covalent radii, which at a saddle can be a mere contact. Energies count from the surface before the step, with any arriving gas far away. An imaginary wavenumber is from DFT's curvature along a direction that the optimiser's model gave, so its size is a lower limit. Stiff vibrations are the harmonic ones above 1300 cm⁻¹, of the atoms around the reacting bonds alone. Atoms' moments are Hirshfeld's. A slab's gap and edges are those of the whole thin slab at its k-points, surface states and underside included, so they aren't the material's own. Where a molecule has no bound empty level, its LUMO is a state of its box. The dipole is the whole cell's, and is positive where its positive end is on top.", "in_order": [{"state": "the surface before the step", "is": "a minimum", "lengths_Å": {"O105–H109": 0.96}, "stiff_vibrations_per_cm": [3805], "bonded_neighbours_Å": {"O105": "H109 0.96, Si81 1.63", "H109": "O105 0.96"}, "bader_charges_e": {"O105": -1.45, "H109": 0.62}, "gap_eV": {"r²SCAN+rVV10": 6.72, "HSE06-D3(BJ)": 7.77}, "band_edges_from_the_vacuum_eV": {"r²SCAN+rVV10": {"highest_filled": -8.31, "lowest_empty": -1.59}, "HSE06-D3(BJ)": {"highest_filled": -9.17, "lowest_empty": -1.4}}, "dipole_e_Å": -0.08}, {"state": "the arriving gas", "is": "a molecule of VCl₄", "lengths_Å": {"V113–Cl115": 2.13}, "bonded_neighbours_Å": {"V113": "Cl116 2.13, Cl115 2.13, Cl117 2.13, Cl114 2.13", "Cl115": "V113 2.13"}, "bader_charges_e": {"V113": 1.85, "Cl115": -0.46}, "moments_muB": {"molecule": 1.0, "V113": 0.94}, "homo_lumo_gap_eV": {"r²SCAN+rVV10": 0.64, "HSE06-D3(BJ)": 2.49}}, {"state": "the adsorbed complex", "is": "a minimum off the path, the lowest that was found with the gas whole, which may lie at another site", "energy_eV": -0.65, "lengths_Å": {"V113–Cl115": 2.2, "V113–O105": 2.18, "V113–H109": 2.67}, "stiff_vibrations_per_cm": [3556], "bonded_neighbours_Å": {"O105": "H109 0.98, Si81 1.66, V113 2.18", "H109": "O105 0.98", "V113": "Cl117 2.15, Cl114 2.17, Cl116 2.19, Cl115 2.20, O105 2.18", "Cl115": "V113 2.20"}, "bader_charges_e": {"O105": -1.45, "H109": 0.65, "V113": 1.91, "Cl115": -0.52, "sum over the atoms from the gas": -0.04}, "moments_muB": {"cell": 1.0, "V113": 0.98}, "gap_eV": {"r²SCAN+rVV10": 0.8, "HSE06-D3(BJ)": 2.69}, "dipole_e_Å": -0.44}, {"state": "the path's start", "is": "a minimum", "energy_eV": -0.44, "lengths_Å": {"H109–Cl115": 2.36, "V113–O105": 2.05, "O105–H109": 0.98, "V113–Cl115": 2.29}}, {"state": "the saddle", "is": "a saddle", "energy_eV": -0.02, "lengths_Å": {"H109–Cl115": 1.65, "V113–O105": 1.89, "O105–H109": 1.12, "V113–Cl115": 3.09}, "angles_deg": {"O105–H109–Cl115": 157, "V113–Cl115–H109": 47, "H109–O105–V113": 96, "Cl115–V113–O105": 60}, "imaginary_wavenumber_per_cm": 82, "stiff_vibrations_per_cm": [1566], "bonded_neighbours_Å": {"O105": "H109 1.12, Si81 1.68, V113 1.89", "H109": "O105 1.12, Cl115 1.65", "V113": "O105 1.89, Cl117 2.12, Cl114 2.12, Cl116 2.13", "Cl115": "H109 1.65"}, "bader_charges_e": {"O105": -1.39, "H109": 0.58, "V113": 1.92, "Cl115": -0.65}, "moments_muB": {"cell": 1.0, "V113": 0.96}, "gap_eV": {"r²SCAN+rVV10": 0.81, "HSE06-D3(BJ)": 2.62}, "dipole_e_Å": -0.16}, {"state": "the path's end", "is": "a minimum", "energy_eV": -0.34, "lengths_Å": {"H109–Cl115": 1.32, "V113–O105": 1.81, "O105–H109": 1.74, "V113–Cl115": 4.13}, "stiff_vibrations_per_cm": [2402], "bonded_neighbours_Å": {"O105": "Si81 1.65, V113 1.81", "H109": "Cl115 1.32", "V113": "O105 1.81, Cl116 2.14, Cl117 2.14, Cl114 2.14", "Cl115": "H109 1.32"}, "bader_charges_e": {"O105": -1.36, "H109": 0.4, "V113": 1.93, "Cl115": -0.4}, "moments_muB": {"cell": 1.0, "V113": 0.94}, "gap_eV": {"r²SCAN+rVV10": 0.76, "HSE06-D3(BJ)": 2.67}, "dipole_e_Å": -0.2}, {"state": "the surface after the step", "is": "a minimum", "lengths_Å": {"V113–O105": 1.75}, "bonded_neighbours_Å": {"O105": "Si81 1.64, V113 1.75", "V113": "O105 1.75, Cl116 2.14, Cl114 2.15, Cl117 2.15"}, "bader_charges_e": {"O105": -1.33, "V113": 1.94}, "moments_muB": {"cell": 1.0, "V113": 0.93}, "gap_eV": {"r²SCAN+rVV10": 0.78, "HSE06-D3(BJ)": 2.7}, "band_edges_from_the_vacuum_eV": {"r²SCAN+rVV10": {"highest_filled": -6.23, "lowest_empty": -5.45}, "HSE06-D3(BJ)": {"highest_filled": -7.64, "lowest_empty": -4.94}}, "dipole_e_Å": -0.17}, {"state": "the leaving gas", "is": "a molecule of HCl", "lengths_Å": {"H109–Cl115": 1.28}, "stiff_vibrations_per_cm": [2971], "bonded_neighbours_Å": {"H109": "Cl115 1.28", "Cl115": "H109 1.28"}, "bader_charges_e": {"H109": 0.29, "Cl115": -0.29}, "homo_lumo_gap_eV": {"r²SCAN+rVV10": 7.77, "HSE06-D3(BJ)": 8.29}}]}, "structures": {"about": "Positions in Å of the reacting groups and the atoms that hold them, with the vacuum along +z. The slab is periodic in its plane, so two bonded atoms may be printed a cell apart. The minima and saddles are r²SCAN+rVV10's.", "the path's start": "Si81 5.10 12.30 12.75; O105 4.72 11.68 14.28; H109 3.76 11.47 14.31; V113 5.50 10.82 15.97; Cl114 5.36 12.19 17.57; Cl115 3.42 9.86 16.01; Cl116 7.46 11.35 15.09; Cl117 6.34 8.95 16.77", "the saddle": "Si81 5.12 12.31 12.70; O105 5.08 11.61 14.23; H109 4.23 10.96 14.56; V113 6.07 11.47 15.83; Cl114 5.21 12.85 17.20; Cl115 3.37 9.98 15.58; Cl116 7.98 12.27 15.29; Cl117 6.62 9.60 16.68", "the path's end": "Si81 5.12 12.28 12.75; O105 5.08 11.78 14.33; H109 4.02 10.64 15.11; V113 6.30 12.51 15.45; Cl114 5.79 14.58 15.69; Cl115 3.26 9.72 15.69; Cl116 8.37 12.13 15.13; Cl117 5.90 11.58 17.34"}, "run_times": ["search for the step's paths with the learned potential PET-MAD and D3(BJ) (117 atoms): 3,421 s on 16 vCPUs (AMD EPYC).", "first guesses at the step's saddles with the learned potential PET-MAD and D3(BJ) (117 atoms): 344 s on 16 vCPUs (Intel Xeon).", "searches for saddles and their ends with a learned potential, and not DFT, 3 runs (117 atoms): 16 to 341 s each on one shared H100.", "relaxations with a learned potential, and not DFT, 2 runs (115 to 117 atoms): 22 to 25 s each on one shared H100.", "checks of the proposed structures with the learned potential PET-MAD and D3(BJ), 2 runs (117 atoms): 31 to 441 s each on 8 vCPUs (AMD EPYC, Intel Xeon).", "r²SCAN+rVV10 relaxation in our DFT code, with the learned potential PET-MAD choosing the steps, 11 runs (112 to 117 atoms): 32 to 578 s each on 16 vCPUs (AMD EPYC, Intel Xeon).", "r²SCAN+rVV10 single point in our DFT code, with a search for lower electronic states, 16 runs (112 to 117 atoms): 43 to 484 s each on 16 vCPUs (AMD EPYC, Intel Xeon).", "r²SCAN+rVV10 relaxation of a molecule in our DFT code, with the learned potential PET-MAD choosing the steps, 2 runs (2 to 5 atoms): 42 to 296 s each on 8 vCPUs (Intel Xeon).", "r²SCAN+rVV10 single point of a molecule in our DFT code, with a search for lower electronic states, 4 runs (2 to 5 atoms): 22 to 210 s each on 8 vCPUs (AMD EPYC, Intel Xeon).", "r²SCAN+rVV10 search for saddles and their ends in our DFT code, with the learned potential PET-MAD choosing the steps (117 atoms): 5,315 s on 16 vCPUs (AMD EPYC).", "search for the lowest product with the learned potential PET-MAD and D3(BJ) (117 atoms): 331 s on 16 vCPUs (Intel Xeon).", "rev-vdW-DF2 single point in our DFT code, with a search for lower electronic states, 2 runs (112 to 115 atoms): 30 to 467 s each on 16 vCPUs (AMD EPYC, Intel Xeon).", "RPBE single point in our DFT code, with a search for lower electronic states, 2 runs (112 to 115 atoms): 18 to 74 s each on 16 vCPUs (AMD EPYC, AMD EPYC 9755).", "HSE06-D3(BJ) single point in our DFT code, with a search for lower electronic states (115 atoms): 271 s on 16 vCPUs (AMD EPYC).", "rev-vdW-DF2 single point of a molecule in our DFT code, with a search for lower electronic states, 2 runs (2 to 5 atoms): 47 to 68 s each on 8 vCPUs (AMD EPYC, Intel Xeon).", "RPBE single point of a molecule in our DFT code, with a search for lower electronic states, 2 runs (2 to 5 atoms): 9 to 36 s each on 8 vCPUs (AMD EPYC).", "HSE06-D3(BJ) single point of a molecule in our DFT code, with a search for lower electronic states (5 atoms): 129 s on 16 vCPUs (Intel Xeon).", "HSE06-D3(BJ) single point of a molecule in our DFT code, with a search for lower electronic states (2 atoms): 20 s on 8 vCPUs (AMD EPYC).", "HSE06-D3(BJ) single point in our DFT code, with a search for lower electronic states (112 atoms): 16 s on one H200.", "rev-vdW-DF2 single points on 4 structures in our DFT code, with a search for lower electronic states (117 atoms): 564 s on 16 vCPUs (Intel Xeon).", "RPBE single points on 4 structures in our DFT code, with a search for lower electronic states (117 atoms): 333 s on 16 vCPUs (AMD EPYC).", "HSE06-D3(BJ) single points on 4 structures in our DFT code, with a search for lower electronic states (117 atoms): 1,485 s on 16 vCPUs (AMD EPYC).", "r²SCAN+rVV10 single points on 4 structures in our DFT code, with a search for lower electronic states (117 atoms): 1,315 s on 16 vCPUs (Intel Xeon).", "r²SCAN+rVV10 force constants by finite differences in our DFT code, 5 runs (112 to 117 atoms): 131 to 1,731 s each on 16 vCPUs (AMD EPYC, Intel Xeon).", "r²SCAN+rVV10 force constants by finite differences in our DFT code, 2 runs (2 to 5 atoms): 83 to 629 s each on 8 vCPUs (Intel Xeon).", "single points of a molecule or a capped cluster in HSE06-D3(BJ), ωB97M-V, r²SCAN+rVV10, in a triple-zeta basis, in our DFT code, 7 runs (2 to 11 atoms): 3 to 129 s each on 8 vCPUs (AMD EPYC, AMD EPYC 9755).", "CCSD(T) of a molecule or a capped cluster in a triple-zeta basis, with MP2 in a quadruple-zeta one, in our DFT code, 2 runs (2 to 6 atoms): 3 to 6 s each on 8 vCPUs (AMD EPYC, AMD EPYC 9755).", "CCSD(T) of a molecule or a capped cluster in a triple-zeta basis, with MP2 in a quadruple-zeta one, in our DFT code, 5 runs (5 to 11 atoms): 884 to 1,394 s each on 16 vCPUs (AMD EPYC, Intel Xeon)."]}